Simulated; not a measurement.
{"formula": "Sr3Zn5", "space_group": "C2/m", "property": "electric field gradients and quadrupole couplings", "method": {"name": "r²SCAN", "program": "dft", "known_error": "In our tests on 74 crystals, 83 quadrupole couplings of various elements lay typically 10% from the measured ones, and within 25% four times in five, though small ones can be far off."}, "notes": ["The gradients are for atoms at rest. Vzz is the tensor's principal value of largest size. A coupling is the size of eQVzz/h, for the isotope's tabulated quadrupole moment Q (Stone, IAEA, INDC(NDS)-0833, 2021). A site's number counts its element's sites in the structure's order."], "caution": "Some of these results are doubtful; see the notes after them.", "structure": {"cell": {"a": 6.524, "b": 17.678, "c": 7.684, "beta": 106.5}, "sites": [["Sr", "4g", 0, 0.167, 0], ["Sr", "4h", 0, 0.2116, 0.5], ["Sr", "4i", 0.2629, 0, 0.7291], ["Zn", "4i", 0.1738, 0, 0.1381], ["Zn", "8j", 0.0275, 0.3364, 0.1704], ["Zn", "8j", 0.1673, 0.4023, 0.6287]], "relaxed_in": "r²SCAN", "starting_structure": "a calculated one from the Alexandria database"}, "values": {"sites": {"Sr1": {"Vzz_1e21_V_per_m2": 5.36, "asymmetry": 0.07, "isotope": "87Sr", "quadrupole_coupling_size_MHz": 39.5, "highest_NQR_line_MHz": 6.58}, "Sr2": {"Vzz_1e21_V_per_m2": 4.52, "asymmetry": 0.17, "isotope": "87Sr", "quadrupole_coupling_size_MHz": 33.3, "highest_NQR_line_MHz": 5.54}, "Sr3": {"Vzz_1e21_V_per_m2": -4.34, "asymmetry": 0.74, "isotope": "87Sr", "quadrupole_coupling_size_MHz": 32.0, "highest_NQR_line_MHz": 5.09}, "Zn1": {"Vzz_1e21_V_per_m2": -4.12, "asymmetry": 0.79, "Vzz_axis": "towards a neighbouring Zn", "isotope": "67Zn", "quadrupole_coupling_size_MHz": 12.1, "highest_NQR_line_MHz": 3.33}, "Zn2": {"Vzz_1e21_V_per_m2": 4.77, "asymmetry": 0.97, "Vzz_axis": "at 89° to its shortest bond (to Zn)", "isotope": "67Zn", "quadrupole_coupling_size_MHz": 14.1, "highest_NQR_line_MHz": 3.74}, "Zn3": {"Vzz_1e21_V_per_m2": 2.97, "asymmetry": 0.93, "Vzz_axis": "at 59° to its shortest bond (to Zn)", "isotope": "67Zn", "quadrupole_coupling_size_MHz": 8.77, "highest_NQR_line_MHz": 2.35}}}, "ground_state": {"method": "r²SCAN", "program": "dft", "energy_above_hull_meV_per_atom": 90, "magnetic_order": "none"}, "notes_on_the_results": {"notes": ["At Sr1, Sr2 and Sr3, a coarser mesh of k-points may change the gradient by up to a quarter, or by 0.04 × 10²¹ V/m² where it is small.", "Where the asymmetry is near 1, Vzz's sign and axis say little."]}, "run_times": {"this_property": ["r²SCAN single point with electric field gradients, 2 runs (16 atoms): 32 s (240 k-points) and 51 s (450 k-points) on 16 vCPUs (Intel Xeon)."]}}